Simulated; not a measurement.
{"formula": "BaSrTi2N4", "space_group": "P4mm", "property": "Pockels effect", "method": {"name": "r²SCAN perturbation theory for χ⁽²⁾, the Raman tensors, the Born charges and the vibrations at Γ, in a clamped cell at 0 K and at low optical frequency", "program": "The DFT code, with our own scripts for combining those by Veithen, Gonze and Ghosez's formula", "known_error": "In our tests on three crystals whose gaps in r²SCAN are under 1.5 eV, CdSe's r was 0.9 times the measured one, GaAs's 1.4 times, and CuCl's had the wrong sign."}, "notes": ["r is in Voigt's notation, with x, y and z along a, b and c. Symmetry gives the entries that aren't listed, and all change sign in the inverted crystal.", "Each largest value is over all polarisations of the light and directions of the field. The field's sense, which isn't given, is the one that makes r positive, and its parts' signs follow that.", "A field E changes the refractive index n by −n³rE/2.", "The remaining notes are on the crystal's structure and ground state.", "The gap in r²SCAN is typically 20 to 30% too narrow, by our tests."], "values": {"largest_r_pm_per_V": 2.37, "largest_n3r_pm_per_V": 41.0, "largest_n3r_over_the_permittivity_along_the_field_pm_per_V": 1.88, "of_the_largest_r": {"light_polarised": "along c", "field": "along c", "electrons_part_pm_per_V": 2.29, "ions_part_pm_per_V": 0.08, "clamped_permittivity_along_the_field": 21.8, "vibrations_that_give_most": [{"frequency_cm-1": 128, "part_pm_per_V": -2.24, "kinetic_energy": "57% on Sr, 23% on N and 20% on Ti"}, {"frequency_cm-1": 140, "part_pm_per_V": 1.51, "kinetic_energy": "63% on Ba and 19% on Sr"}, {"frequency_cm-1": 698, "part_pm_per_V": 0.56, "kinetic_energy": "75% on N and 25% on Ti"}]}, "r_pm_per_V": {"r33": -2.37, "r13": -0.37, "r51": -0.11}, "electrons_parts_pm_per_V": {"r33": -2.29, "r13": -0.41, "r51": -0.48}, "ions_parts_pm_per_V": {"r33": -0.08, "r13": 0.04, "r51": 0.37}, "refractive_indices_for_light_polarised": {"across c": 2.803, "along c": 2.587}}, "structure": {"cell": {"a": 3.935, "c": 7.887}, "sites": [["Ba", "1a", 0, 0, 0], ["Sr", "1b", 0.5, 0.5, 0.3329], ["Ti", "1a", 0, 0, 0.5777], ["Ti", "1b", 0.5, 0.5, 0.743], ["N", "1a", 0, 0, 0.3464], ["N", "1b", 0.5, 0.5, 0.973], ["N", "2c", 0.5, 0, 0.6579]], "relaxed_in": "r²SCAN", "starting_structure": "a calculated one from the Open Quantum Materials Database"}, "ground_state": {"method": "r²SCAN", "program": "dft", "energy_above_hull_meV_per_atom": 14, "magnetic_order": "none"}, "notes_on_the_results": {"notes": ["The electrons' response keeps r²SCAN's own gap, which is about 1.1 eV on its k-mesh, though a mesh can miss the band edges. The cell is clamped, as above its acoustic resonances, so the part that a piezoelectric strain adds is left out.", "The product n³r is largest for about the same light and field as r.", "The ratio of n³r to the clamped permittivity along the field is largest for about the same light and field as r."]}, "run_times": {"this_property": ["r²SCAN DFPT Raman tensors and χ⁽²⁾ with their ground state (8 atoms, 108 k-points, 726-point k-mesh for the density and further k-points of its own for the field's response): 2.0 min on 16 vCPUs (Intel Xeon).", "r²SCAN DFPT Γ-point phonons, permittivity and Born charges with their ground state (8 atoms, 192 k-points, further k-points of its own for the field's response): 21 s on 16 vCPUs (AMD EPYC).", "Together these used 37 vCPU-minutes."]}}